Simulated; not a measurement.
{"step": "Ni(iPr-amd)2* → Ni(CH3CH(CH3)NC(CH3)NC(CH3)CH3)(iPr-amd)* + H*", "covered_by": "C2H5*, 5 in the cell, or 3.0 a nm²", "abbreviations": {"iPr-amd": "N,N'-diisopropylacetamidinate, C8H17N2"}, "face": "NiAl(110)", "about": "Part of a network of reactions for the thermal atomic layer deposition of NiAl on itself. The slab was cut from the crystal at rev-vdW-DF2's lattice (a = 2.881 Å), and is 6.2 Å thick, with its lowest 50% of atoms held and Al and Ni outermost. In rev-vdW-DF2 it had the lowest surface energy of 8 endings of 5 low-index faces that aren't polar, each in its smallest cell, at chemical potentials midway between those of the film's equilibria with its two neighbouring solids. In rev-vdW-DF2's tests of this slab with Cl, CO and an adatom, a finer k-mesh than the energies' moved an energy of adsorption by up to 0.02 eV (1.2%), a wider cell (where the site was the same) by 0.01 eV (1.1%), and more held layers by 0.04 eV (2.9%), where the percentages are of those energies' mean size.", "method": "Plane-wave PAW DFT in our DFT code. rev-vdW-DF2 made the structures and vibrations, from starts that learned potentials proposed, and r²SCAN+rVV10, optB88-vdW and RPBE are single points on those structures. optB88-vdW is close kin to rev-vdW-DF2, so their agreement shows little. RPBE has no dispersion, so it binds large fragments too weakly, to the slab and to each other. A star marks what is adsorbed. Energies are electronic, with no zero-point energy unless they say so. PET-MAD ran with D3 dispersion. The slab is Al56Ni56, with its lowest 56 atoms held, in a cell of 1.64 nm² by 25 Å, with a dipole correction. Its k-mesh is 2×2 shifted for structures and 3×3 for energies, which are extrapolated from a Gaussian smearing of 0.2 eV. Each energy had a search for lower electronic states. rev-vdW-DF2's also tested for a magnet, and the other methods have spin only where it found one. In a bond or a structure the slab's atoms are marked (s) and the layer's (l), and z is from the slab's highest atom under the layer alone. Atoms count as bonded within 1.22 times the sum of their covalent radii plus 0.1 Å, and hollows of different stacking aren't told apart. Wavenumbers are with the slab held still, so by the reduced mass the stretch of a bond to one of its atoms is too low, by up to about half where that atom is much the lighter. The layer is held still too, so the stretch of a heavy atom's bond to one of its light atoms can be several times too low. The layer's copies are spectators, and whatever the equation names is added to them. Every structure has that same count, which stay whole on the slab but are arranged anew, and its energy is taken against the layer alone, as its own search arranged it, which needn't be the lowest way. What is added can squeeze the spectators into the rest of a small cell, which can cost more than on a wide face at this coverage. Only a metal atom that is added, bare or in a complex, may bond to spectators, and not if one of its ligands is their like. Any other bond to one counts as another species, and so as another step. Whether such a layer would form, or last at a process's temperature, isn't tested here. Each reactant and product is at its lowest found, in a cell of its own with the whole layer. But Ni(iPr-amd)2* was sought by landing the free molecule, so a lower form may lie behind a barrier. A path may pass through such a form, and the values still count from the given one.", "the_layer_alone_in_rev-vdW-DF2": {"copies_by_their_bonds": {"C to 1 Al": 3, "C to 1 Al and 1 Ni": 2}}, "search": "The learned potential PET-MAD began 18 scans and 40 guesses with the bonds half made, tried tops in 64 further arrangements of the spectators, and refined the lowest. A further search put DFT's top on the clean face among the spectators. DFT tried only the lowest few paths, and a lower one may exist. Moves between sites, of the spectators too, are taken to be faster than the step.", "known_errors": ["Against 15 barriers of small molecules on Ru, Rh, Ir and NiAl, derived from measurements (three are those of functionals that match molecular beams, one of them RPBE), the mean absolute error was 0.41 eV (46% of the mean size) in rev-vdW-DF2, 0.50 (55%) in r²SCAN+rVV10, 0.35 (39%) in optB88-vdW and 0.16 (18%) in RPBE. On average rev-vdW-DF2 put the 7 from the gas 0.56 eV (77%) too low, the 5 splittings on the surface 0.29 eV (31%) too low and the 3 recombinations 0.28 eV (22%) too high. In rev-vdW-DF2, 29 differences between them of over 0.2 eV (0.87 on average) were 58% off, and 86% had the right sign. So rev-vdW-DF2 missed our pass mark (0.2 eV and 25%, with differences under 50% off and 85% right in sign). RPBE met it. Trends between faces are barely tested. No measured case had a halogen, a precursor or a large ligand, or was on Mo or a silicide.", "In all 26 whole reactions that were checked against tabulated enthalpies (of metal halides, carbonyls and RuO₄), all four methods put the way from the gaseous precursor to the film too far uphill, by a mean 1.6 to 1.9 eV a molecule (47% to 57% of the mean size). Their spread doesn't show this error, and how it's shared among the steps is unknown.", "That check is of clean faces. Among spectators only two values were checked, water's binding among O on Ru and CO's barrier to burning among O on Rh (with 0.44 of a layer, against the measured 0.5), and the mean absolute error was 0.18 eV (20% of the mean size) in rev-vdW-DF2, 0.33 (37%) in r²SCAN+rVV10, 0.18 (21%) in optB88-vdW and 0.27 (30%) in RPBE. These are too few for a pass.", "A lower arrangement may exist. A fragment that is no step's reactant has seldom had such a start.", "Of 161 random states and tops on covered faces, a search twice as long from another seed found one lower by over 0.1 eV for 29 (18%), by 1.12 eV at most, and only a higher one for 25. It found one for 1 of the 2 that had none.", "In 14 random cases with no spin in the narrower cells, VASP's r²SCAN+rVV10 gave the saddles' heights over their two ends within 0.008 eV of this program's on average (1.0% of their mean size), and 0.04 eV at worst."], "outcome": "The top is a saddle that was converged on DFT's forces, with a negative curvature along its mode. DFT relaxations from its two sides gave the structures before and after it. Those could stop at 0.05 eV/Å, so either may be a shelf and no true minimum.", "top_above_the_reactants_eV": {"covered": {"rev-vdW-DF2": 1.15, "r²SCAN+rVV10": 1.2, "optB88-vdW": 1.2, "RPBE": 0.08, "range": "1.12 eV, 123% of their mean size (0.05 eV without RPBE)"}, "clean": {"rev-vdW-DF2": 1.16, "r²SCAN+rVV10": 1.13, "optB88-vdW": 1.22, "RPBE": 1.23}}, "top_above_the_free_molecule_eV": {"covered": {"rev-vdW-DF2": -0.21, "r²SCAN+rVV10": -0.22, "optB88-vdW": -0.67, "RPBE": 3.01, "range": "3.68 eV, 358% of their mean size (0.46 eV without RPBE)", "signs": "differ, but only by RPBE's"}, "clean": {"rev-vdW-DF2": -0.91, "r²SCAN+rVV10": -1.1, "optB88-vdW": -1.14, "RPBE": 2.22}}, "rise_of_the_top_from_the_clean_face_eV": {"rev-vdW-DF2": 0.7, "r²SCAN+rVV10": 0.88, "optB88-vdW": 0.47, "RPBE": 0.79, "range": "0.41 eV, 58% of their mean size (0.41 eV without RPBE)", "signs": "agree"}, "rates": {"about": "By transition-state theory, at kT/h over the highest in free energy of the top and the two sides, with no tunnelling, diffusion or count of equivalent paths. Where two fragments meet, a constant is per site, and is to be multiplied by both coverages. The adsorbate's atoms vibrate harmonically on a rigid slab, with imaginary modes and those under 50 cm⁻¹ raised to that, which understates the entropy of what is loosely bound. They leave out the layer's own vibrations and the entropy of its arrangements. The products apart have no energy here, so no rise to them is counted.", "°C": [200, 300, 400], "forward": {"rev-vdW-DF2_zero_point_change_to_the_top_eV": -0.18, "rev-vdW-DF2_prefactor_over_the_top_at_300_°C_per_s": "3.7e+14", "log10_rate_constant_per_s": {"rev-vdW-DF2": [4.1, 6.0, 7.4], "r²SCAN+rVV10": [3.6, 5.6, 7.1], "optB88-vdW": [3.6, 5.7, 7.1], "RPBE": [13.0, 13.1, 13.1], "range": [9.4, 7.5, 6.0], "range_without_RPBE": [0.5, 0.4, 0.3]}}, "from_the_gas": {"about": "Of an ideal gas that is trapped at every collision, and then either leaves or takes this step, on 15 sites a nm². It assumes a free way to where the path begins, which may be a ready hole in the layer, so the real chance may be orders of magnitude lower.", "collisions_per_site_and_s_at_10_Pa": [4400.0, 4000.0, 3700.0], "log10_chance_per_collision_if_the_way_in_is_free": {"rev-vdW-DF2": [-4.9, -5.4, -5.7], "r²SCAN+rVV10": [-4.8, -5.3, -5.6], "optB88-vdW": [-0.3, -1.3, -2.2], "RPBE": [-41.7, -36.0, -32.0], "range": [41.4, 34.7, 29.8], "range_without_RPBE": [4.6, 4.1, 3.5]}}}, "in_rev-vdW-DF2": {"apart": {"Ni(iPr-amd)2*": "Ni to 2 Al and 2 Ni; N to 1 Al (×2)"}, "along_the_path": {"before": {"eV_against_the_top_on_the_structures_mesh": -0.96, "parting_C8–H9_Å": 1.11, "bonded": "it lies clear of the slab"}, "top": {"eV_against_the_top_on_the_structures_mesh": 0.0, "parting_C8–H9_Å": 1.86, "bonded": "H to 1 Ni"}, "after": {"eV_against_the_top_on_the_structures_mesh": -0.44, "parting_C8–H9_Å": 4.05, "bonded": "H to 1 Al and 2 Ni"}}, "at_the_top": {"bonds_to_the_slab_Å": {"H9–Ni(s)": [1.6]}, "own_bonds_Å": {"C2–C6": 1.49, "Ni1–N7": 1.98, "C6–N7": 1.38, "N7–C8": 1.35, "C8–C10": 1.49, "C8–C14": 1.51, "Ni1–N18": 1.89, "C6–N18": 1.31, "N18–C19": 1.46, "C19–C21": 1.54, "C19–C25": 1.53, "Ni1–C33": 2.35, "C29–C33": 1.5, "Ni1–N34": 1.92, "C33–N34": 1.33, "N34–C35": 1.46, "C35–C37": 1.53, "C35–C41": 1.53, "Ni1–N45": 1.9, "C33–N45": 1.34, "N45–C46": 1.46, "C46–C48": 1.54, "C46–C52": 1.53}, "bader_charge_e": 0.15, "bader_charges_e": {"Ni1": 0.85, "C2": 0.01, "C6": 0.98, "N7": -1.17, "C8": 0.5, "C10": 0.02, "C14": 0.02, "N18": -1.11, "C19": 0.37, "C21": -0.0, "C25": 0.03, "C29": 0.01, "C33": 1.01, "N34": -1.1, "C35": 0.38, "C37": 0.02, "C41": 0.02, "N45": -1.08, "C46": 0.38, "C48": 0.02, "C52": 0.02}, "work_function_eV": {"the_layer_alone": 4.17, "with_it": 3.23}, "wavenumbers_cm-1": "280i 18 41 44 48 55 57 72 75 86 95 105 110 116 129 137 143 156 158 169 191 192 211 215 222 223 229 232 246 251 263 267 270 291 293 299 307 331 360 369 375 396 401 419 434 441 447 471 493 516 538 572 578 605 622 665 688 775 793 797 833 854 870 895 904 913 919 921 925 927 939 948 957 970 980 995 1004 1006 1054 1063 1098 1106 1112 1124 1130 1133 1149 1162 1183 1194 1231 1281 1295 1299 1301 1324 1327 1330 1336 1340 1341 1345 1348 1350 1354 1358 1363 1371 1392 1404 1405 1412 1414 1419 1425 1427 1429 1436 1437 1438 1441 1444 1446 1448 1449 1452 1454 1456 1459 1498 1499 1556 2902 2918 2925 2929 2934 2938 2940 2941 2944 2949 2963 2970 2989 2994 2999 3001 3002 3003 3007 3010 3011 3011 3012 3015 3016 3016 3027 3028 3037 3042 3043 3046 3085", "to_the_nearest_spectators_Å": ["H36–H(l) 2.10", "H12–H(l) 2.11", "H31–H(l) 2.17"], "structure_Å": "Ni1 0.00 0.00 3.59; C2 3.29 2.06 3.21; H3 3.93 1.65 2.42; H4 3.05 3.09 2.94; H5 3.87 2.07 4.15; C6 2.05 1.24 3.35; N7 1.94 -0.12 3.19; C8 2.97 -0.98 3.04; H9 3.45 -0.82 1.25; C10 2.60 -2.42 2.90; H11 1.78 -2.55 2.18; H12 3.46 -3.02 2.55; H13 2.29 -2.83 3.88; C14 4.32 -0.72 3.66; H15 4.92 0.05 3.15; H16 4.91 -1.64 3.65; H17 4.19 -0.40 4.71; N18 0.85 1.69 3.62; C19 0.53 3.11 3.78; H20 1.28 3.67 3.18; C21 -0.85 3.44 3.19; H22 -0.75 4.14 2.35; H23 -1.50 3.93 3.93; H24 -1.35 2.54 2.81; C25 0.69 3.54 5.24; H26 0.00 2.98 5.89; H27 1.72 3.36 5.59; H28 0.47 4.61 5.34; C29 -3.22 -1.74 4.76; H30 -2.97 -2.38 5.62; H31 -3.69 -2.37 4.00; H32 -3.96 -1.00 5.08; C33 -2.01 -1.07 4.19; N34 -0.96 -1.66 3.61; C35 -0.58 -3.06 3.81; H36 0.21 -3.24 3.07; C37 0.01 -3.28 5.21; H38 0.46 -4.28 5.29; H39 -0.78 -3.20 5.98; H40 0.77 -2.52 5.43; C41 -1.68 -4.09 3.51; H42 -2.18 -3.85 2.56; H43 -2.42 -4.17 4.31; H44 -1.21 -5.08 3.39; N45 -1.80 0.25 4.14; C46 -2.42 1.23 5.04; H47 -1.79 2.12 4.94; C48 -3.82 1.65 4.57; H49 -4.14 2.56 5.09; H50 -4.57 0.87 4.75; H51 -3.81 1.85 3.49; C52 -2.37 0.85 6.52; H53 -2.65 1.71 7.14; H54 -1.35 0.54 6.80; H55 -3.05 0.03 6.77; Ni(s) 3.82 -0.89 -0.30; H(l) 0.82 -5.07 2.21; H(l) 5.49 -2.89 1.99; H(l) -4.65 -3.91 2.80"}}, "notes": ["The two faces' tops are bound in unlike ways, so their difference includes a change of path.", "In RPBE the reactant lies above the free molecule at this structure, so barriers and rates from that state mean little there."], "run_times": ["a search for a fragment's layers with the learned potential PET-MAD (238 atoms): 16,288 s on 16 vCPUs (Intel Xeon).", "anneals by molecular dynamics, and relaxations with a learned potential, and not DFT (147 atoms): 121 s on one shared H100.", "relaxations with a learned potential, and not DFT (147 atoms): 2 s on one shared H100.", "rev-vdW-DF2 relaxation of a slab in our DFT code, 4 runs (147 atoms): 197 to 378 s each on 16 vCPUs (AMD EPYC, Intel Xeon).", "rev-vdW-DF2 single point on a slab in our DFT code, with a search for lower electronic states, 2 runs (147 atoms): 119 to 397 s each on 16 vCPUs (AMD EPYC, Intel Xeon).", "a search for a fragment's poses with the learned potential PET-MAD (167 atoms): 935 s on 16 vCPUs (AMD EPYC).", "a search for a step's saddles with the learned potential PET-MAD, 3 runs (167 to 202 atoms): 1,586 to 3,613 s each on 16 vCPUs (AMD EPYC, Intel Xeon).", "a search for a fragment's poses among spectators with the learned potential PET-MAD (202 atoms): 1,341 s on 16 vCPUs (AMD EPYC).", "rev-vdW-DF2 search for a saddle and its ends in our DFT code, with the learned potential PET-MAD choosing the steps (202 atoms): 5,654 s on 16 vCPUs (Intel Xeon).", "r²SCAN+rVV10 single point on a slab in our DFT code, with a search for lower electronic states (147 atoms): 1,026 s on 16 vCPUs (Intel Xeon).", "optB88-vdW single point on a slab in our DFT code, with a search for lower electronic states (147 atoms): 163 s on 16 vCPUs (Intel Xeon).", "RPBE single point on a slab in our DFT code, with a search for lower electronic states (147 atoms): 55 s on 16 vCPUs (AMD EPYC).", "rev-vdW-DF2 single point on a slab in our DFT code, with a search for lower electronic states (202 atoms): 275 s on 32 vCPUs (AMD EPYC).", "r²SCAN+rVV10 single point on a slab in our DFT code, with a search for lower electronic states (202 atoms): 150 s on 32 vCPUs (AMD EPYC).", "optB88-vdW single point on a slab in our DFT code, with a search for lower electronic states (202 atoms): 71 s on 32 vCPUs (AMD EPYC).", "RPBE single point on a slab in our DFT code, with a search for lower electronic states (202 atoms): 59 s on 32 vCPUs (AMD EPYC).", "rev-vdW-DF2 force constants of an adsorbate by finite differences in our DFT code, 10 runs (202 atoms): 748 to 2,710 s each on 16 vCPUs (AMD EPYC, Intel Xeon)."]}